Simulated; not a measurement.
{"formula": "C2H6ClCuSe", "space_group": "P2_1/c", "property": "band gap under pressure", "method": {"name": "r²SCAN+rVV10, from cells of slightly less and more volume with the shape and atoms relaxed, at 0 K", "program": "dft", "known_error": "In our tests of r²SCAN on nine mostly stiff crystals without moments, the gap's dE/d ln V was on average 1.0 eV from the measured one and its dE/dP 7 meV per GPa, though a soft crystal's error per GPa can be many times that."}, "notes": ["Its molecules, chains or layers are only weakly bound to one another, so the modulus, and any slope per GPa, is rough.", "The remaining notes are on the crystal's structure and ground state.", "r²SCAN binds monovalent Cu in halides too weakly against divalent Cu and the metal, by 0.3 to 0.5 eV for each Cu atom in our tests against measurement. So it makes the real CuCl, CuBr and CuI unstable, and halides with less Cu too stable.", "r²SCAN+rVV10 puts Cu's and Ag's filled d levels too high, so such a compound's gap is typically 0.6 to 1.1 eV too narrow, and can close."], "caution": "Some of these results are doubtful; see the notes after them.", "structure": {"cell": {"a": 7.011, "b": 6.712, "c": 10.865, "beta": 93.98}, "sites": [["Cu", "4e", -0.0041, 0.053, 0.1214], ["C", "4e", 0.2291, 0.1191, 0.3947], ["C", "4e", 0.382, 0.125, 0.7065], ["H", "4e", 0.109, 0.0967, 0.4514], ["H", "4e", 0.2769, 0.5221, 0.859], ["H", "4e", 0.3553, 0.5038, 0.1469], ["H", "4e", 0.3436, 0.1999, 0.4458], ["H", "4e", 0.4457, 0.2467, 0.6572], ["H", "4e", 0.4695, 0.0847, 0.7895], ["Se", "4e", 0.1338, 0.2096, 0.7589], ["Cl", "4e", 0.2381, 0.6314, 0.5299]], "relaxed_in": "r²SCAN+rVV10", "starting_structure": "a calculated one from the Materials Project"}, "values": {"gap_slope_with_pressure_meV_per_GPa": 89.5, "gap_slope_with_log_volume_eV": -1.34, "least_direct_gap_slope_with_log_volume_eV": -0.79, "hydrostatic_bulk_modulus_GPa": 14.9}, "ground_state": {"method": "r²SCAN+rVV10", "program": "dft", "energy_above_hull_meV_per_atom": 66, "band_gap_eV": 2.86, "magnetic_order": "none"}, "notes_on_the_results": {"notes": ["With 2% less and more volume (steps of 0.02 in ln V), and the shape and atoms relaxed, the pressure changes by +0.33 and −0.27 GPa, which is a bulk modulus of 14.9 GPa. Each 1% of volume changes a by 0.47%, b by 0.19% and c by 0.37%, and the angles too.", "The r²SCAN+rVV10 gap changes by +27 meV when squeezed and by −26 meV when stretched, so dE/d ln V is −1.34 eV and dE/dP is 89.5 meV per GPa.", "The least direct gap changes by +17 meV when squeezed and by −15 meV when stretched, so its dE/d ln V is −0.79 eV and its dE/dP is 53.1 meV per GPa.", "A slope of under 1 eV in the volume is within the method's error, so even its sign is unsure."]}, "run_times": {"this_property": ["r²SCAN+rVV10 relaxation in a fixed cell, 9 runs (44 atoms, 90 k-points): from 20 s (1 step) to 61 s (7 steps) on 16 vCPUs (AMD EPYC), summing to 6.8 min.", "r²SCAN+rVV10 single point with band energies, 3 runs (44 atoms, 24 k-points, bands at 40 k-points): 15 to 16 s each on 16 vCPUs (AMD EPYC), summing to 47 s.", "Together these used 2.0 vCPU-hours."]}}